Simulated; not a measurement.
{"formula": "Ce2Ni3BeSi4", "space_group": "P-4m2", "property": "orbital make-up of the electronic states", "method": {"name": "r²SCAN, with Löwdin's projections of the states", "program": "our DFT code", "known_error": "In our tests on 61 crystals, our DFT code and VASP agreed within 0.05 eV on a centre and 1 point on a share nine times in ten, but another choice of orbitals often changes a share by 10 to 60% of itself, and typically moves a centre by 0.1 eV, or by 0.3 for an early metal's d and 0.7 for a metal's p."}, "notes": ["Our DFT code projects the states on free atoms' orbitals, made orthogonal by Löwdin's method, and our own script averages over energy, so counts and shares are approximate.", "A shell's centre is the mean energy of the middle 80% of its filled states, over all its element's atoms, and its marks are the means around their 10% and 90% points. Its count includes its share of the bonds, so a formally empty shell has one too.", "Energies are from the Fermi level, and states are counted down to −12 eV, or −17 for Ce 5d and Si 3p. A shell may have gaps between its marks, so its centre is a mean and needn't be a level. Weight in a distant band can pull a mark far out, and the centre too.", "Densities of states are of both spins, and are converged to about 5%, except beside narrow peaks and in dips. Those at the Fermi level are averaged over about 0.1 eV, so beside a steep edge they take in its tail.", "The rest of the states lies in shells that aren't named, such as most elements' outer s, or in no orbital, as between the atoms. Most metals' empty p shells aren't projected on, so their neighbours' counts and shares take in part of that weight.", "The d shell of Ce is wide enough to take in part of the neighbours' states, so its weight in the filled states and at the Fermi level can be too high.", "These states are calculated without spin–orbit coupling, which would split Ce 4f.", "The remaining notes are on the crystal's structure and ground state.", "r²SCAN leaves the 4f electron of trivalent Ce at the Fermi level, which can make an insulator a metal. A partly filled 4f shell has several states in r²SCAN, and a calculation can end in one that is up to 0.1 eV per atom above the lowest."], "values": {"filled_shells": {"Ce 5d": {"electrons_per_atom": 2.6, "centre_eV": -2.97, "lower_mark_eV": -7.9, "upper_mark_eV": -0.6}, "Ce 4f": {"electrons_per_atom": 1.0, "centre_eV": -0.83, "lower_mark_eV": -3.0, "upper_mark_eV": -0.1}, "Ni 3d": {"electrons_per_atom": 8.8, "centre_eV": -2.48, "lower_mark_eV": -4.0, "upper_mark_eV": -1.2}, "Si 3p": {"electrons_per_atom": 2.8, "centre_eV": -3.39, "lower_mark_eV": -6.5, "upper_mark_eV": -0.9}}, "states_at_the_fermi_level_per_eV_per_atom": 0.51, "mean_states_per_eV_per_atom_in_ranges_from_the_fermi_level": {"−1.5 to 0 eV": 0.72, "−0.3 to 0 eV": 0.54, "0 to 0.3 eV": 0.63, "0 to 1.5 eV": 1.96}, "shares_at_the_fermi_level_percent": {"Ce 4f": 51, "Ni 3d": 16, "Si 3p": 15, "Ce 5d": 12, "the rest": 7}, "states_at_the_fermi_level_per_eV_per_atom_of_its_element": {"Ce 5d": 0.31, "Ce 4f": 1.3, "Ni 3d": 0.27, "Si 3p": 0.19}}, "structure": {"cell": {"a": 3.984, "c": 9.482}, "sites": [["Ce", "2g", 0, 0.5, 0.2483], ["Ni", "1a", 0, 0, 0], ["Ni", "2g", 0, 0.5, 0.6238], ["Be", "1b", 0.5, 0.5, 0], ["Si", "1c", 0.5, 0.5, 0.5], ["Si", "1d", 0, 0, 0.5], ["Si", "2g", 0, 0.5, 0.8704]], "relaxed_in": "r²SCAN", "starting_structure": "a calculated one from the Alexandria database"}, "ground_state": {"method": "r²SCAN", "program": "our DFT code", "energy_above_hull_meV_per_atom": 11, "magnetic_order": "none"}, "notes_on_the_results": {"notes": ["Within 1.5 eV of the Fermi level the density of states, per eV and atom and averaged over about 0.1 eV, is highest (8.02) at +0.55 eV. It stays above half of that from +0.43 to +0.72 eV. Within 1.5 eV of the Fermi level it is lowest (0.26) at +1.35 eV."]}, "run_times": {"this_property": ["Our DFT code, r²SCAN single point with density of states (10 atoms, 324 k-points, 2,023-point k-mesh for the density of states): 31 s on 16 vCPUs (Intel Xeon)."]}}